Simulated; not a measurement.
{"formula": "Rb2HPO4", "space_group": "P2_1", "property": "refractive index and optical absorption", "method": {"name": "r²SCAN by independent particles, moved to HSE06's gap, without excitons, local fields, phonons or spin–orbit coupling", "program": "dft", "known_error": "In our tests on 54 crystals with direct gaps over 1.2 eV, it missed the refractive index measured below the gap by 3% on average, while Abbe numbers were about a quarter too high, and absorption near the edge was often only half the measured."}, "notes": ["The onsets share the error of HSE06's gap. In our tests on 19 crystals other than halides to which it gave over 6 eV, HSE06 missed the measured gap, mostly an edge of absorption, by 0.65 eV on average, and was usually too narrow.", "The remaining notes are on the crystal's structure and ground state.", "The gap in r²SCAN is typically 20 to 30% too narrow, by our tests."], "values": {"refractive_index_at_long_wavelengths": 1.53, "electronic_permittivity": 2.33, "refractive_index_at_589_nm": 1.54, "refractive_index_at_589_nm_by_polarisation": {"nearly perpendicular to the bc plane": 1.53, "along b": 1.53, "at 8° from c": 1.55}, "birefringence_at_long_wavelengths": 0.023, "birefringence_at_589_nm": 0.023, "abbe_number": 78, "onset_of_direct_absorption_at_1_per_μm_eV": 7.26, "onset_above_band_gap_eV": 1.19, "onset_of_direct_absorption_at_10_per_μm_eV": 8.15, "direct_absorption_at_589_nm_per_μm": 0, "efficiency_of_an_ideal_solar_cell_0.5_μm_thick_by_direct_absorption_percent": 0.0}, "structure": {"cell": {"a": 6.064, "b": 7.989, "c": 6.161, "beta": 117.13}, "sites": [["Rb", "2a", 0.0096, 0, 0.4897], ["Rb", "2a", 0.3612, 0.2766, 0.2296], ["H", "2a", 0.4765, 0.9819, 0.0563], ["P", "2a", 0.3191, 0.7421, 0.1171], ["O", "2a", 0.1339, 0.7606, 0.8498], ["O", "2a", 0.2073, 0.7253, 0.2914], ["O", "2a", 0.477, 0.9175, 0.196], ["O", "2a", 0.4886, 0.1048, 0.846]], "relaxed_in": "r²SCAN", "starting_structure": "a guess, made by putting other elements into another crystal's structure, and relaxing or resizing it with learned potentials"}, "ground_state": {"method": "r²SCAN", "program": "dft", "energy_above_hull_meV_per_atom": 0, "magnetic_order": "none"}, "notes_on_the_results": {"notes": ["Every transition is moved up by 1.07 eV, which makes the least direct gap 6.08 eV, as in HSE06. That is also its band gap.", "The transition across r²SCAN's least direct gap, at Γ, is weak: its Kane energy 2|p|²/m is 0.02 eV, as a mean over polarisations. The first transition at that point whose mean Kane energy is 1 eV or more lies 1.51 eV higher.", "Direct absorption that is under 1 per μm, but can still matter in a thick piece, begins at the least direct gap of 6.08 eV.", "Some polarisation reaches 1 per μm at 7.12 eV, and at 7.54 eV all of them do, a spread of 0.42 eV. The first polarisation lies nearly perpendicular to the ab plane and the last along a, 85° apart.", "Up to 13 eV, the mean ε₂, smoothed by 0.1 eV, has peaks of 1.8 at 10.3 eV, 1.9 at 11.1 eV and 1.9 at 12.0 eV."]}, "run_times": {"this_property": ["HSE06 single point with band energies (16 atoms, 3×3×3 k-mesh, bands at 7 k-points): 12 s on 16 vCPUs (AMD EPYC).", "r²SCAN single point with independent-particle optics (16 atoms, 60 k-points, 30-point k-mesh for the optics, 103 bands, k·p interpolation between the k-points): 64 s on 4 vCPUs (Intel Xeon).", "r²SCAN single point with independent-particle optics (16 atoms, 60 k-points, 1 k-point for the optics, 34 empty bands): 35 s on 4 vCPUs (Intel Xeon).", "Together these used 9.8 vCPU-minutes."]}}